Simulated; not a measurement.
{"formula": "La2CoO4", "space_group": "Cmce", "property": "Bader charges", "method": {"name": "r²SCAN+U (U = 2.3 eV on Co), with Bader's analysis of the density", "program": "our DFT code", "known_error": "In our tests on over 100 crystals, our DFT code's and VASP's mean charges of an element differed by 0.01 e in the median, and by about 0.3 e at most, in perchlorates, where our DFT code's match a calculation with all the electrons."}, "notes": ["A Bader charge is not an oxidation state: in a salt it's usually smaller, and in an alloy it also counts how the atoms share the space.", "Our own script averages the atoms' charges, and gives any maximum of the density on a bond between two like atoms of a non-metal or metalloid to those atoms.", "The remaining notes are on the crystal's structure and ground state.", "In our tests on oxides, the gap in r²SCAN with a U missed measured ones by 0.5 eV on average, and was about as often too wide as too narrow.", "r²SCAN+U can choose the wrong magnetic order, or give one to a crystal that really has none."], "values": {"mean_charges_e": {"La": 2.09, "Co": 1.32, "O": -1.38}, "mean_basin_volumes_Å3": {"La": 18.3, "Co": 8.5, "O": 13.1}}, "structure": {"cell": {"a": 5.465, "b": 12.581, "c": 5.672}, "sites": [["La", "8f", 0, 0.1379, 0.4839], ["Co", "4a", 0, 0, 0], ["O", "8e", 0.25, 0.484, 0.25], ["O", "8f", 0, 0.1814, 0.0653]], "relaxed_in": "r²SCAN+U (U = 2.3 eV on Co)", "starting_structure": "a calculated one from the Open Quantum Materials Database"}, "ground_state": {"method": "r²SCAN+U", "program": "our DFT code", "energy_above_hull_meV_per_atom": 13, "magnetic_order": "antiferromagnetic"}, "run_times": {"this_property": ["Our DFT code, r²SCAN+U single point with Bader charges (14 atoms, 200 k-points, spin-polarised): 27 s on 16 vCPUs (AMD EPYC)."]}}